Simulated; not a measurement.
{"formula": "PuTa4O12", "space_group": "I4/mmm", "property": "band gap", "method": {"name": "HSE06, without phonons or spin–orbit coupling", "program": "dft", "known_error": "We have no test on such magnets, and in our tests on four magnetic dioxides of actinides HSE06 missed the measured gap by 0.3 eV on average."}, "notes": ["Whether the gap is direct is judged in the zone of the magnetic cell, which is twice as large as the crystal's primitive cell and folds its bands.", "Spin–orbit coupling, which is left out, splits a partly filled f shell, and may change this gap markedly.", "The remaining notes are on the crystal's structure and ground state.", "A partly filled 5f shell has several states in r²SCAN, and a calculation can end in one that is up to 0.1 eV per atom above the lowest, with another gap and another ranking of the magnetic orders.", "r²SCAN puts the filled 5f levels of plutonium too high and the empty ones too low, so the real gap may be much wider than r²SCAN's, as it was by 1.5 to 2 eV in our tests of three dioxides.", "r²SCAN can choose the wrong magnetic order, or give one to a crystal that really has none."], "caution": "The crystal's structure or ground state is in some doubt; see the notes after the results.", "structure": {"cell": {"a": 7.802, "c": 7.626}, "sites": [["Pu", "2a", 0, 0, 0], ["Ta", "8f", 0.25, 0.25, 0.25], ["O", "8h", 0.283, 0.283, 0], ["O", "16n", 0, 0.2382, 0.1975]], "relaxed_in": "r²SCAN", "starting_structure": "a calculated one from the Alexandria database"}, "values": {"band_gap_eV": 2.86, "gap_type": "indirect", "least_direct_gap_eV": 2.93, "band_gap_with_spin_orbit_eV": null}, "ground_state": {"method": "r²SCAN", "program": "dft", "energy_above_hull_meV_per_atom": 54, "band_gap_eV": 1.49, "band_gap_with_spin_orbit_eV": 1.49, "magnetic_order": "antiferromagnetic", "kind_of_order_is_decided_in_this_method": false}, "notes_on_the_results": {"notes": ["HSE06 with spin–orbit coupling isn't set up here for magnets. The change that the coupling makes in r²SCAN would leave a gap of 2.86 eV, but what it does to this partly filled shell there needn't hold in HSE06.", "The remaining notes are on the crystal's structure and ground state.", "The ground state's moments on plutonium are the spins alone, without the orbital moments that spin–orbit coupling brings. The real moments on plutonium, and their order, may be quite different, or they may vanish.", "The magnetic order is undecided, since the lowest states are too close to rank with confidence.", "The gap depends on the order: in r²SCAN and on the same k-points, another state, with a net moment of 4.0 μB per formula unit, has a gap that is 0.07 eV narrower.", "In its magnetic order, a distortion strains the crystal by up to 0.5% and shifts atoms by up to 0.08 Å, which is averaged out in the structure that is given."]}, "run_times": {"this_property": ["HSE06 single point with band energies, 2 runs (34 atoms, 18 k-points, bands at 6 k-points, spin-polarised): 17 to 18 min each on 16 vCPUs (Intel Xeon).", "PBEsol+U single point, 2 runs (34 atoms, 9 k-points, spin-polarised): 23 to 26 s each on 4 vCPUs (Intel Xeon).", "PBEsol+U search for the lowest filling of the orbitals (34 atoms, 9 k-points, spin-polarised, light settings): 3.5 min on 4 vCPUs (Intel Xeon).", "Together these used 9.7 vCPU-hours."]}}